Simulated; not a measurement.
{"formula": "CaEu2B10O19", "space_group": "C2", "property": "effective masses", "method": {"name": "r²SCAN without spin–orbit coupling or phonons, as the bare bands' conductivity masses, averaged over each edge's carriers at 300 K", "program": "The DFT code and BoltzTraP2 26.3.1"}, "notes": ["A carrier's mass is the harmonic mean over directions.", "The distance to the next band is the least at one k-point, among the states within 0.1 eV of the edge.", "A density-of-states mass is that of one band with both spins which would hold as many carriers.", "Spin–orbit coupling on its heavy atoms can change the masses markedly.", "The moments are held in their order, which a real crystal may have lost at 300 K. Another order, even of nearly the same energy, can halve or double a heavy mass.", "Values are capped at 50 mₑ. A heavier mass is only rough, and the interpolation's noise can make it far too light.", "Coordinates of k are in the reciprocal axes of the conventional cell.", "The remaining notes are on the crystal's structure and ground state.", "r²SCAN puts Eu's filled 4f levels too high, which narrows the gap of a compound of divalent Eu or closes it, and its volume can be 5% too small. It also binds trivalent Eu too weakly, by about 0.6 eV for each Eu atom beyond its usual error, in our test against measurement.", "Beside the open 4f shell of trivalent Ce, Eu or Yb, the gap in r²SCAN usually opens at the 4f levels, and was 4 to 8 times too narrow in our tests on five oxides.", "r²SCAN can choose the wrong magnetic order, or give one to a crystal that really has none."], "caution": "Some of these results are doubtful; see the notes after them.", "values": {"electron_mass_mₑ": "over 50", "electron_masses_by_direction_mₑ": {"at 8° from [101]": 35, "at 3° from [10−1]": "over 50", "along b": "over 50"}, "electron_density_of_states_mass_mₑ": 13, "effective_density_of_conduction_states_at_300_K_per_cm3": 1.2e+21, "conduction_bottom_at": "Γ", "distance_to_the_next_conduction_band_of_its_spin_eV": 0.03, "distance_to_the_conduction_bottom_of_the_other_spin_eV": 4.02, "hole_mass_mₑ": 8.9, "hole_masses_by_direction_mₑ": {"at 7° from the normal to the ab plane": 3.4, "at 7° from a": 38, "along b": "over 50"}, "hole_density_of_states_mass_mₑ": 8.6, "effective_density_of_valence_states_at_300_K_per_cm3": 6.4e+20, "valence_top_at": "zone-boundary point k = (0, 0, 0.5)", "distance_to_the_next_valence_band_of_its_spin_eV": 0.04, "distance_to_the_valence_top_of_the_other_spin_eV": 0.23}, "structure": {"cell": {"a": 10.896, "b": 6.51, "c": 9.016, "beta": 91.77}, "sites": [["Ca", "2a", 0, 0.0059, 0], ["Eu", "4c", 0.1577, 0.182, 0.6434], ["B", "4c", 0.0424, 0.5114, 0.3416], ["B", "4c", 0.0726, 0.8811, 0.3745], ["B", "4c", 0.1109, 0.7502, 0.7708], ["B", "4c", 0.1768, 0.2029, 0.2952], ["B", "4c", 0.2336, 0.2119, 0.0271], ["O", "2b", 0, 0.9555, 0.5], ["O", "4c", 0.0106, 0.899, 0.7549], ["O", "4c", 0.0735, 0.31, 0.3715], ["O", "4c", 0.0701, 0.5422, 0.7211], ["O", "4c", 0.1178, 0.6663, 0.3884], ["O", "4c", 0.147, 0.1897, 0.1363], ["O", "4c", 0.1455, 0.7438, 0.9297], ["O", "4c", 0.1842, 0.0021, 0.3678], ["O", "4c", 0.1936, 0.1941, 0.8853], ["O", "4c", 0.212, 0.8205, 0.6812]], "relaxed_in": "r²SCAN", "starting_structure": "a guess, made by putting other elements into another crystal's structure, and relaxing or resizing it with learned potentials"}, "ground_state": {"method": "r²SCAN", "program": "dft", "energy_above_hull_meV_per_atom": 3, "magnetic_order": "ferromagnetic", "kind_of_order_is_decided_in_this_method": false}, "notes_on_the_results": {"notes": ["Electrons, whose edge lies at Γ: 34.7 mₑ at 8° from [101], 97 at 3° from [10−1] and 120 along b, with a harmonic mean of 63. Their density-of-states mass, that of one band with both spins which would hold as many carriers as all their valleys do, is 12.9 mₑ. At the edge's own wavevector, the next band of its spin lies 0.13 eV higher. Among the states within 0.1 eV of the edge, that vertical distance falls to about 0.03 eV. The other spin's edge lies about 4.02 eV higher.", "Holes, whose edge lies at the zone-boundary point k = (0, 0, 0.5): 3.42 mₑ at 7° from the normal to the ab plane, 38.3 at 7° from a and 56 along b, with a harmonic mean of 8.91. Their density-of-states mass, that of one band with both spins which would hold as many carriers as all their valleys do, is 8.63 mₑ. At the edge's own wavevector, the next band of its spin lies 0.14 eV lower. Among the states within 0.1 eV of the edge, that vertical distance falls to about 0.04 eV. The other spin's edge lies about 0.23 eV lower.", "HSE06 puts the valence top at Γ, so the holes' masses may differ from these.", "The gap of these bands, 0.28 eV, is well under HSE06's, 2.50, so their edges may be other states than the real ones, or have other shapes.", "The remaining notes are on the crystal's structure and ground state.", "Its Eu has a moment of about 6 μB, which marks it as trivalent, or nearly so. The real trivalent ion has no moment in its ground state, since its orbital moment, which is left out here, cancels its spin. r²SCAN also puts its one empty majority-spin 4f level at or just above the Fermi level, which closes any real gap or makes it far too narrow.", "The magnetic order is undecided, since the lowest states are too close to rank with confidence.", "The gap depends on the order: in r²SCAN and on the same k-points, another state, with opposed spins and no net moment, has a gap that is 0.07 eV wider."], "on_the_method": {"known_error": "We have no test on magnets or on bands as narrow as its electrons' and holes', whose masses depend strongly on the functional, and whose real carriers often hop as small polarons."}}, "run_times": {"this_property": ["r²SCAN single point with band energies, 5 runs (32 atoms, 120 k-points, spin-polarised): from 1.7 min (bands at 83 k-points) to 6.3 min (bands at 320 k-points) on 16 vCPUs (Intel Xeon), summing to 20 min.", "BoltzTraP2, band interpolation and Boltzmann transport (32 atoms, 13 bands, 394 irreducible k-points): 10 s on 4 vCPUs (AMD EPYC).", "Together these used 5.3 vCPU-hours."]}}